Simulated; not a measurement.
{"formula": "Sc6RuRh", "space_group": "I4/mmm", "property": "magnetic moments under pressure", "method": {"name": "r²SCAN, from cells of slightly less and more volume with the shape and atoms relaxed, at 0 K", "program": "dft", "known_error": "In our tests of r²SCAN on three strongly magnetic metals, the net moment's fall with pressure was within 12% of the measured one in two of them, but three times too small in YFe₂, and in 29 crystals whose d ln m/d ln V was 1 or more, another meta-GGA found no magnetic order in half, and typically differed by a factor of two in the rest."}, "notes": ["The remaining notes are on the crystal's structure and ground state.", "r²SCAN can give a metal moments that are too large, or that the real one lacks, and can choose the wrong order."], "values": {"log_moment_slope_with_log_volume": -0.08, "hydrostatic_bulk_modulus_GPa": 75.9}, "structure": {"cell": {"a": 4.596, "c": 15.839}, "sites": [["Sc", "4e", 0, 0, 0.2476], ["Sc", "8g", 0, 0.5, 0.0976], ["Ru", "2a", 0, 0, 0], ["Rh", "2b", 0, 0, 0.5]], "relaxed_in": "r²SCAN", "starting_structure": "a calculated one from the Alexandria database"}, "ground_state": {"method": "r²SCAN", "program": "dft", "energy_above_hull_meV_per_atom": 55, "magnetic_order": "ferromagnetic"}, "notes_on_the_results": {"notes": ["With 2% less and more volume (steps of 0.02 in ln V), and the shape and atoms relaxed, in the same magnetic order, the pressure changes by +1.58 and −1.46 GPa, which is a bulk modulus of 75.9 GPa. Each 1% of volume changes a by 0.19% and c by 0.62%.", "The integral of the spin density's size, which is 0.47 μB per atom, changes by +0.15% when squeezed and by −0.17% when stretched, so d ln m/d ln V is −0.08. The net moment changes by +0.016 and −0.015 μB per formula unit."]}, "run_times": {"this_property": ["r²SCAN relaxation in a fixed cell, 5 runs (8 atoms, 512 k-points, spin-polarised): from 8 s (1 step) to 35 s (3 steps) on 16 vCPUs, summing to 1.7 min."]}}